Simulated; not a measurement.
{"series": "Ions by the loss of H from GeH3X, in the gas", "what_changes": "the ligand X", "about": "These values are gathered from the members' own records, and the series may have further members that aren't given here. A pair of members is compared in the methods that have both. The methods disagree on it if two put it in opposite orders, each by more than any stated margin, and it's otherwise too close to tell if one is within that margin. Signs are counted likewise. A percentage is null where the mean size is within the margin. Agreement between methods doesn't show that they're right.", "quantities": [{"quantity": "the threshold at 0 K of dissociative attachment, with the electron on what is lost, in eV", "methods_and_checks": ["A threshold is the least energy that an electron has to bring for the parts at rest, with no barrier or resonance calculated, and a negative one means that the step gives out energy. Single points in PySCF, in a triple-zeta basis with diffuse functions (quadruple zeta for CCSD(T)), on ωB97X-D3(BJ) structures, with a shared spin–orbit shift and, unless the value is vertical, zero-point energy. A member may never have been made. Each ion has the lowest form that any start reached. Other isomers weren't searched for, and may lie lower. Thresholds of attachment aren't checked against measurements."], "members": [{"member": "e⁻ + GeH4 → GeH3 + H⁻ (X = H)", "ωB97M-V": 2.79, "PBE0-D3(BJ)": 2.88, "r²SCAN-D4": 2.8, "B2GP-PLYP-D3(BJ)": 3.01, "CCSD(T)": 2.88}, {"member": "e⁻ + GeH3Me → GeH2Me + H⁻ (X = Me)", "ωB97M-V": 2.81, "PBE0-D3(BJ)": 2.88, "r²SCAN-D4": 2.8, "B2GP-PLYP-D3(BJ)": 3.03, "CCSD(T)": 2.91}, {"member": "e⁻ + GeH3Et → GeH2Et + H⁻ (X = Et)", "ωB97M-V": 2.8, "PBE0-D3(BJ)": 2.87, "r²SCAN-D4": 2.79, "B2GP-PLYP-D3(BJ)": 3.02, "CCSD(T)": 2.9}, {"member": "e⁻ + GeH3(iPr) → GeH2(iPr) + H⁻ (X = iPr, isopropyl)", "ωB97M-V": 2.8, "PBE0-D3(BJ)": 2.87, "r²SCAN-D4": 2.79, "B2GP-PLYP-D3(BJ)": 3.01, "CCSD(T)": 2.9}, {"member": "e⁻ + GeH3(iBu) → GeH2(iBu) + H⁻ (X = iBu, isobutyl)", "ωB97M-V": 2.79, "PBE0-D3(BJ)": 2.85, "r²SCAN-D4": 2.77, "B2GP-PLYP-D3(BJ)": 3.0, "CCSD(T)": 2.88}, {"member": "e⁻ + GeH3(tBu) → GeH2(tBu) + H⁻ (X = tBu, tert-butyl)", "ωB97M-V": 2.8, "PBE0-D3(BJ)": 2.87, "r²SCAN-D4": 2.79, "B2GP-PLYP-D3(BJ)": 3.01, "CCSD(T)": 2.9}, {"member": "e⁻ + GeH3(CF3) → GeH2(CF3) + H⁻ (X = CF3, trifluoromethyl)", "ωB97M-V": 2.83, "PBE0-D3(BJ)": 2.91, "r²SCAN-D4": 2.82, "B2GP-PLYP-D3(BJ)": 3.06, "CCSD(T)": 2.93}, {"member": "e⁻ + GeH3(vinyl) → GeH2(vinyl) + H⁻ (X = vinyl, vinyl)", "ωB97M-V": 2.73, "PBE0-D3(BJ)": 2.78, "r²SCAN-D4": 2.68, "B2GP-PLYP-D3(BJ)": 2.95, "CCSD(T)": 2.82}, {"member": "e⁻ + GeH3Ph → GeH2Ph + H⁻ (X = Ph)", "ωB97M-V": 2.73, "PBE0-D3(BJ)": 2.78, "r²SCAN-D4": 2.69, "B2GP-PLYP-D3(BJ)": 2.96, "CCSD(T)": 2.82}, {"member": "e⁻ + GeH3(SiH3) → GeH2(SiH3) + H⁻ (X = SiH3, silyl)", "ωB97M-V": 2.68, "PBE0-D3(BJ)": 2.76, "r²SCAN-D4": 2.67, "B2GP-PLYP-D3(BJ)": 2.89, "CCSD(T)": 2.76}, {"member": "e⁻ + GeH3(SiMe3) → GeH2(SiMe3) + H⁻ (X = SiMe3, trimethylsilyl)", "ωB97M-V": 2.66, "PBE0-D3(BJ)": 2.73, "r²SCAN-D4": 2.65, "B2GP-PLYP-D3(BJ)": 2.86, "CCSD(T)": 2.74}, {"member": "e⁻ + Ge2H6 → GeH2(GeH3) + H⁻ (X = GeH3, germyl)", "ωB97M-V": 2.7, "PBE0-D3(BJ)": 2.77, "r²SCAN-D4": 2.69, "B2GP-PLYP-D3(BJ)": 2.91, "CCSD(T)": 2.79}, {"member": "e⁻ + GeH3F → GeH2F + H⁻ (X = F)", "ωB97M-V": 2.77, "PBE0-D3(BJ)": 2.85, "r²SCAN-D4": 2.77, "B2GP-PLYP-D3(BJ)": 3.01, "CCSD(T)": 2.91}, {"member": "e⁻ + GeH3Cl → GeH2Cl + H⁻ (X = Cl)", "ωB97M-V": 2.72, "PBE0-D3(BJ)": 2.79, "r²SCAN-D4": 2.7, "B2GP-PLYP-D3(BJ)": 2.94, "CCSD(T)": 2.84}, {"member": "e⁻ + GeH3Br → GeH2Br + H⁻ (X = Br)", "ωB97M-V": 2.69, "PBE0-D3(BJ)": 2.76, "r²SCAN-D4": 2.67, "B2GP-PLYP-D3(BJ)": 2.91, "CCSD(T)": 2.8}, {"member": "e⁻ + GeH3I → GeH2I + H⁻ (X = I)", "ωB97M-V": 2.64, "PBE0-D3(BJ)": 2.71, "r²SCAN-D4": 2.62, "B2GP-PLYP-D3(BJ)": 2.86, "CCSD(T)": 2.75}, {"member": "e⁻ + GeH3(NCO) → GeH2(NCO) + H⁻ (X = NCO, isocyanato)", "ωB97M-V": 2.73, "PBE0-D3(BJ)": 2.8, "r²SCAN-D4": 2.71, "B2GP-PLYP-D3(BJ)": 2.96, "CCSD(T)": 2.85}, {"member": "e⁻ + GeH3(NH2) → GeH2(NH2) + H⁻ (X = NH2, amido)", "ωB97M-V": 2.64, "PBE0-D3(BJ)": 2.7, "r²SCAN-D4": 2.6, "B2GP-PLYP-D3(BJ)": 2.86, "CCSD(T)": 2.76}, {"member": "e⁻ + GeH3(NHMe) → GeH2(NHMe) + H⁻ (X = NHMe, methylamido)", "ωB97M-V": 2.61, "PBE0-D3(BJ)": 2.66, "r²SCAN-D4": 2.55, "B2GP-PLYP-D3(BJ)": 2.82, "CCSD(T)": 2.72}, {"member": "e⁻ + GeH3(NHtBu) → GeH2(NHtBu) + H⁻ (X = NHtBu, tert-butylamido)", "ωB97M-V": 2.61, "PBE0-D3(BJ)": 2.65, "r²SCAN-D4": 2.54, "B2GP-PLYP-D3(BJ)": 2.82, "CCSD(T)": 2.72}, {"member": "e⁻ + GeH3(NMe2) → GeH2(NMe2) + H⁻ (X = NMe2, dimethylamido)", "ωB97M-V": 2.57, "PBE0-D3(BJ)": 2.61, "r²SCAN-D4": 2.5, "B2GP-PLYP-D3(BJ)": 2.77, "CCSD(T)": 2.68}, {"member": "e⁻ + GeH3(NEtMe) → GeH2(NEtMe) + H⁻ (X = NEtMe, ethylmethylamido)", "ωB97M-V": 2.57, "PBE0-D3(BJ)": 2.6, "r²SCAN-D4": 2.49, "B2GP-PLYP-D3(BJ)": 2.77, "CCSD(T)": 2.67}, {"member": "e⁻ + GeH3(NEt2) → GeH2(NEt2) + H⁻ (X = NEt2, diethylamido)", "ωB97M-V": 2.56, "PBE0-D3(BJ)": 2.6, "r²SCAN-D4": 2.49, "B2GP-PLYP-D3(BJ)": 2.76, "CCSD(T)": 2.66}, {"member": "e⁻ + GeH3(NiPr2) → GeH2(NiPr2) + H⁻ (X = NiPr2, diisopropylamido)", "ωB97M-V": 2.55, "PBE0-D3(BJ)": 2.58, "r²SCAN-D4": 2.47, "B2GP-PLYP-D3(BJ)": 2.74}, {"member": "e⁻ + GeH3(hmds) → GeH2(hmds) + H⁻ (X = hmds, bis(trimethylsilyl)amido)", "ωB97M-V": 2.68, "PBE0-D3(BJ)": 2.74, "r²SCAN-D4": 2.64, "B2GP-PLYP-D3(BJ)": 2.89}, {"member": "e⁻ + GeH3(OH) → GeH2(OH) + H⁻ (X = OH, hydroxo)", "ωB97M-V": 2.71, "PBE0-D3(BJ)": 2.79, "r²SCAN-D4": 2.7, "B2GP-PLYP-D3(BJ)": 2.95, "CCSD(T)": 2.84}, {"member": "e⁻ + GeH3(OMe) → GeH2(OMe) + H⁻ (X = OMe, methoxo)", "ωB97M-V": 2.71, "PBE0-D3(BJ)": 2.78, "r²SCAN-D4": 2.69, "B2GP-PLYP-D3(BJ)": 2.94, "CCSD(T)": 2.84}, {"member": "e⁻ + GeH3(OiPr) → GeH2(OiPr) + H⁻ (X = OiPr, isopropoxo)", "ωB97M-V": 2.69, "PBE0-D3(BJ)": 2.76, "r²SCAN-D4": 2.66, "B2GP-PLYP-D3(BJ)": 2.92, "CCSD(T)": 2.81}, {"member": "e⁻ + GeH3(OtBu) → GeH2(OtBu) + H⁻ (X = OtBu, tert-butoxo)", "ωB97M-V": 2.7, "PBE0-D3(BJ)": 2.76, "r²SCAN-D4": 2.67, "B2GP-PLYP-D3(BJ)": 2.92, "CCSD(T)": 2.82}, {"member": "e⁻ + GeH3(OSiMe3) → GeH2(OSiMe3) + H⁻ (X = OSiMe3, trimethylsiloxo)", "ωB97M-V": 2.73, "PBE0-D3(BJ)": 2.8, "r²SCAN-D4": 2.71, "B2GP-PLYP-D3(BJ)": 2.95, "CCSD(T)": 2.85}, {"member": "e⁻ + GeH3(SH) → GeH2(SH) + H⁻ (X = SH, sulfanyl)", "ωB97M-V": 2.65, "PBE0-D3(BJ)": 2.71, "r²SCAN-D4": 2.62, "B2GP-PLYP-D3(BJ)": 2.86, "CCSD(T)": 2.76}, {"member": "e⁻ + GeH3(SMe) → GeH2(SMe) + H⁻ (X = SMe, methanethiolato)", "ωB97M-V": 2.63, "PBE0-D3(BJ)": 2.69, "r²SCAN-D4": 2.59, "B2GP-PLYP-D3(BJ)": 2.84, "CCSD(T)": 2.74}], "agreement": {"margin": 0.05, "all methods": {"on_each_member's_sign": {"agree": 32, "disagree": 0}, "on_each_pair's_order": {"agree": 298, "disagree": 0, "too_close_to_tell": 198}}, "PBE0-D3(BJ) against ωB97M-V": {"on_each_member's_sign": {"agree": 32, "disagree": 0}, "on_each_pair's_order": {"agree": 324, "disagree": 0, "too_close_to_tell": 172}, "mean_difference": 0.0628, "mean_absolute_difference_as_percent_of_the_mean_size": 2.3, "mean_absolute_difference_in_changes_between_members_as_percent_of_their_mean_size": 17.8}, "r²SCAN-D4 against ωB97M-V": {"on_each_member's_sign": {"agree": 32, "disagree": 0}, "on_each_pair's_order": {"agree": 324, "disagree": 0, "too_close_to_tell": 172}, "mean_difference": -0.0297, "mean_absolute_difference_as_percent_of_the_mean_size": 1.1, "mean_absolute_difference_in_changes_between_members_as_percent_of_their_mean_size": 29.4}, "B2GP-PLYP-D3(BJ) against ωB97M-V": {"on_each_member's_sign": {"agree": 32, "disagree": 0}, "on_each_pair's_order": {"agree": 315, "disagree": 0, "too_close_to_tell": 181}, "mean_difference": 0.216, "mean_absolute_difference_as_percent_of_the_mean_size": 8.0, "mean_absolute_difference_in_changes_between_members_as_percent_of_their_mean_size": 14.5}, "CCSD(T) against ωB97M-V": {"on_each_member's_sign": {"agree": 30, "disagree": 0}, "on_each_pair's_order": {"agree": 266, "disagree": 0, "too_close_to_tell": 169}, "mean_difference": 0.107, "mean_absolute_difference_as_percent_of_the_mean_size": 3.9, "mean_absolute_difference_in_changes_between_members_as_percent_of_their_mean_size": 19.1}}}, {"quantity": "the threshold at 0 K of dissociative ionisation, in eV", "methods_and_checks": ["A threshold is the least energy that an electron has to bring for the parts at rest, with no barrier or resonance calculated, and a negative one means that the step gives out energy. Single points in PySCF, in a triple-zeta basis with diffuse functions (quadruple zeta for CCSD(T)), on ωB97X-D3(BJ) structures, with a shared spin–orbit shift and, unless the value is vertical, zero-point energy. A member may never have been made. Each ion has the lowest form that any start reached. Other isomers weren't searched for, and may lie lower. The check that follows covers only the members that are marked as within it. On 16 measured thresholds of dissociative ionisation (of halomethanes, three hydrides and three carbonyls), ωB97M-V is off by a mean of 0.25 eV (2.1%), which passes the limit of 3% that was set beforehand, as do its trends."], "members": [{"member": "e⁻ + GeH4 → GeH3⁺ + H + 2 e⁻ (X = H)", "ωB97M-V": 11.45, "PBE0-D3(BJ)": 11.47, "r²SCAN-D4": 11.63, "B2GP-PLYP-D3(BJ)": 11.42, "CCSD(T)": 11.58}, {"member": "e⁻ + GeH3Me → GeH2Me⁺ + H + 2 e⁻ (X = Me)", "ωB97M-V": 10.81, "PBE0-D3(BJ)": 10.78, "r²SCAN-D4": 10.92, "B2GP-PLYP-D3(BJ)": 10.78, "CCSD(T)": 10.95}, {"member": "e⁻ + GeH3Et → GeH2Et⁺ + H + 2 e⁻ (X = Et)", "ωB97M-V": 10.69, "PBE0-D3(BJ)": 10.64, "r²SCAN-D4": 10.78, "B2GP-PLYP-D3(BJ)": 10.65, "CCSD(T)": 10.83}, {"member": "e⁻ + GeH3(iPr) → GeH2(iPr)⁺ + H + 2 e⁻ (X = iPr, isopropyl)", "ωB97M-V": 10.58, "PBE0-D3(BJ)": 10.5, "r²SCAN-D4": 10.6, "B2GP-PLYP-D3(BJ)": 10.57, "CCSD(T)": 10.72}, {"member": "e⁻ + GeH3(iBu) → GeH2(iBu)⁺ + H + 2 e⁻ (X = iBu, isobutyl)", "ωB97M-V": 10.38, "PBE0-D3(BJ)": 10.3, "r²SCAN-D4": 10.42, "B2GP-PLYP-D3(BJ)": 10.36, "CCSD(T)": 10.53}, {"member": "e⁻ + GeH3(tBu) → GeH2(tBu)⁺ + H + 2 e⁻ (X = tBu, tert-butyl)", "ωB97M-V": 10.5, "PBE0-D3(BJ)": 10.4, "r²SCAN-D4": 10.51, "B2GP-PLYP-D3(BJ)": 10.49, "CCSD(T)": 10.65}, {"member": "e⁻ + GeH3(CF3) → GeH2(CF3)⁺ + H + 2 e⁻ (X = CF3, trifluoromethyl)", "ωB97M-V": 11.94, "PBE0-D3(BJ)": 11.87, "r²SCAN-D4": 12.0, "B2GP-PLYP-D3(BJ)": 11.93, "CCSD(T)": 12.1}, {"member": "e⁻ + GeH3(vinyl) → GeH2(vinyl)⁺ + H + 2 e⁻ (X = vinyl, vinyl)", "ωB97M-V": 10.57, "PBE0-D3(BJ)": 10.52, "r²SCAN-D4": 10.63, "B2GP-PLYP-D3(BJ)": 10.51, "CCSD(T)": 10.71}, {"member": "e⁻ + GeH3Ph → GeH2Ph⁺ + H + 2 e⁻ (X = Ph)", "ωB97M-V": 10.26, "PBE0-D3(BJ)": 10.15, "r²SCAN-D4": 10.24, "B2GP-PLYP-D3(BJ)": 10.15, "CCSD(T)": 10.37}, {"member": "e⁻ + GeH3(SiH3) → GeH2(SiH3)⁺ + H + 2 e⁻ (X = SiH3, silyl)", "ωB97M-V": 10.85, "PBE0-D3(BJ)": 10.86, "r²SCAN-D4": 11.01, "B2GP-PLYP-D3(BJ)": 10.82, "CCSD(T)": 11.0}, {"member": "e⁻ + GeH3(SiMe3) → GeH2(SiMe3)⁺ + H + 2 e⁻ (X = SiMe3, trimethylsilyl)", "ωB97M-V": 10.25, "PBE0-D3(BJ)": 10.23, "r²SCAN-D4": 10.37, "B2GP-PLYP-D3(BJ)": 10.23, "CCSD(T)": 10.44}, {"member": "e⁻ + Ge2H6 → GeH2(GeH3)⁺ + H + 2 e⁻ (X = GeH3, germyl)", "ωB97M-V": 10.82, "PBE0-D3(BJ)": 10.82, "r²SCAN-D4": 10.97, "B2GP-PLYP-D3(BJ)": 10.79, "CCSD(T)": 10.97}, {"member": "e⁻ + GeH3F → GeH2F⁺ + H + 2 e⁻ (X = F)", "ωB97M-V": 11.75, "PBE0-D3(BJ)": 11.73, "r²SCAN-D4": 11.84, "B2GP-PLYP-D3(BJ)": 11.73, "CCSD(T)": 11.86}, {"member": "e⁻ + GeH3Cl → GeH2Cl⁺ + H + 2 e⁻ (X = Cl)", "ωB97M-V": 11.42, "PBE0-D3(BJ)": 11.39, "r²SCAN-D4": 11.49, "B2GP-PLYP-D3(BJ)": 11.39, "CCSD(T)": 11.53}, {"member": "e⁻ + GeH3Br → GeH2Br⁺ + H + 2 e⁻ (X = Br)", "ωB97M-V": 11.29, "PBE0-D3(BJ)": 11.24, "r²SCAN-D4": 11.33, "B2GP-PLYP-D3(BJ)": 11.23, "CCSD(T)": 11.38}, {"member": "e⁻ + GeH3I → GeH2I⁺ + H + 2 e⁻ (X = I)", "ωB97M-V": 11.09, "PBE0-D3(BJ)": 11.01, "r²SCAN-D4": 11.1, "B2GP-PLYP-D3(BJ)": 10.99, "CCSD(T)": 11.14}, {"member": "e⁻ + GeH3(NCO) → GeH2(NCO)⁺ + H + 2 e⁻ (X = NCO, isocyanato)", "ωB97M-V": 11.25, "PBE0-D3(BJ)": 11.21, "r²SCAN-D4": 11.29, "B2GP-PLYP-D3(BJ)": 11.21, "CCSD(T)": 11.35}, {"member": "e⁻ + GeH3(NH2) → GeH2(NH2)⁺ + H + 2 e⁻ (X = NH2, amido)", "ωB97M-V": 10.21, "PBE0-D3(BJ)": 10.17, "r²SCAN-D4": 10.25, "B2GP-PLYP-D3(BJ)": 10.15, "CCSD(T)": 10.28}, {"member": "e⁻ + GeH3(NHMe) → GeH2(NHMe)⁺ + H + 2 e⁻ (X = NHMe, methylamido)", "ωB97M-V": 9.96, "PBE0-D3(BJ)": 9.89, "r²SCAN-D4": 9.95, "B2GP-PLYP-D3(BJ)": 9.86, "CCSD(T)": 9.98}, {"member": "e⁻ + GeH3(NHtBu) → GeH2(NHtBu)⁺ + H + 2 e⁻ (X = NHtBu, tert-butylamido)", "ωB97M-V": 9.75, "PBE0-D3(BJ)": 9.64, "r²SCAN-D4": 9.7, "B2GP-PLYP-D3(BJ)": 9.62, "CCSD(T)": 9.77}, {"member": "e⁻ + GeH3(NMe2) → GeH2(NMe2)⁺ + H + 2 e⁻ (X = NMe2, dimethylamido)", "ωB97M-V": 9.78, "PBE0-D3(BJ)": 9.7, "r²SCAN-D4": 9.74, "B2GP-PLYP-D3(BJ)": 9.64, "CCSD(T)": 9.77}, {"member": "e⁻ + GeH3(NEtMe) → GeH2(NEtMe)⁺ + H + 2 e⁻ (X = NEtMe, ethylmethylamido)", "ωB97M-V": 9.7, "PBE0-D3(BJ)": 9.6, "r²SCAN-D4": 9.64, "B2GP-PLYP-D3(BJ)": 9.57, "CCSD(T)": 9.69}, {"member": "e⁻ + GeH3(NEt2) → GeH2(NEt2)⁺ + H + 2 e⁻ (X = NEt2, diethylamido)", "ωB97M-V": 9.62, "PBE0-D3(BJ)": 9.51, "r²SCAN-D4": 9.56, "B2GP-PLYP-D3(BJ)": 9.48, "CCSD(T)": 9.61}, {"member": "e⁻ + GeH3(NiPr2) → GeH2(NiPr2)⁺ + H + 2 e⁻ (X = NiPr2, diisopropylamido)", "ωB97M-V": 9.49, "PBE0-D3(BJ)": 9.37, "r²SCAN-D4": 9.42, "B2GP-PLYP-D3(BJ)": 9.32}, {"member": "e⁻ + GeH3(hmds) → GeH2(hmds)⁺ + H + 2 e⁻ (X = hmds, bis(trimethylsilyl)amido)", "ωB97M-V": 9.67, "PBE0-D3(BJ)": 9.56, "r²SCAN-D4": 9.63, "B2GP-PLYP-D3(BJ)": 9.57}, {"member": "e⁻ + GeH3(OH) → GeH2(OH)⁺ + H + 2 e⁻ (X = OH, hydroxo)", "ωB97M-V": 10.95, "PBE0-D3(BJ)": 10.93, "r²SCAN-D4": 11.02, "B2GP-PLYP-D3(BJ)": 10.92, "CCSD(T)": 11.05}, {"member": "e⁻ + GeH3(OMe) → GeH2(OMe)⁺ + H + 2 e⁻ (X = OMe, methoxo)", "ωB97M-V": 10.73, "PBE0-D3(BJ)": 10.69, "r²SCAN-D4": 10.76, "B2GP-PLYP-D3(BJ)": 10.65, "CCSD(T)": 10.79}, {"member": "e⁻ + GeH3(OiPr) → GeH2(OiPr)⁺ + H + 2 e⁻ (X = OiPr, isopropoxo)", "ωB97M-V": 10.52, "PBE0-D3(BJ)": 10.45, "r²SCAN-D4": 10.51, "B2GP-PLYP-D3(BJ)": 10.43, "CCSD(T)": 10.58}, {"member": "e⁻ + GeH3(OtBu) → GeH2(OtBu)⁺ + H + 2 e⁻ (X = OtBu, tert-butoxo)", "ωB97M-V": 10.4, "PBE0-D3(BJ)": 10.34, "r²SCAN-D4": 10.4, "B2GP-PLYP-D3(BJ)": 10.31, "CCSD(T)": 10.47}, {"member": "e⁻ + GeH3(OSiMe3) → GeH2(OSiMe3)⁺ + H + 2 e⁻ (X = OSiMe3, trimethylsiloxo)", "ωB97M-V": 10.48, "PBE0-D3(BJ)": 10.41, "r²SCAN-D4": 10.5, "B2GP-PLYP-D3(BJ)": 10.42, "CCSD(T)": 10.58}, {"member": "e⁻ + GeH3(SH) → GeH2(SH)⁺ + H + 2 e⁻ (X = SH, sulfanyl)", "ωB97M-V": 10.73, "PBE0-D3(BJ)": 10.68, "r²SCAN-D4": 10.76, "B2GP-PLYP-D3(BJ)": 10.67, "CCSD(T)": 10.82}, {"member": "e⁻ + GeH3(SMe) → GeH2(SMe)⁺ + H + 2 e⁻ (X = SMe, methanethiolato)", "ωB97M-V": 10.4, "PBE0-D3(BJ)": 10.32, "r²SCAN-D4": 10.38, "B2GP-PLYP-D3(BJ)": 10.31, "CCSD(T)": 10.47}], "agreement": {"margin": 0.05, "all methods": {"on_each_member's_sign": {"agree": 32, "disagree": 0}, "on_each_pair's_order": {"agree": 463, "disagree": 0, "too_close_to_tell": 33}}, "PBE0-D3(BJ) against ωB97M-V": {"on_each_member's_sign": {"agree": 32, "disagree": 0}, "on_each_pair's_order": {"agree": 472, "disagree": 0, "too_close_to_tell": 24}, "mean_difference": -0.0597, "mean_absolute_difference_as_percent_of_the_mean_size": 0.6, "mean_absolute_difference_in_changes_between_members_as_percent_of_their_mean_size": 5.9}, "r²SCAN-D4 against ωB97M-V": {"on_each_member's_sign": {"agree": 32, "disagree": 0}, "on_each_pair's_order": {"agree": 468, "disagree": 0, "too_close_to_tell": 28}, "mean_difference": 0.0331, "mean_absolute_difference_as_percent_of_the_mean_size": 0.5, "mean_absolute_difference_in_changes_between_members_as_percent_of_their_mean_size": 10.4}, "B2GP-PLYP-D3(BJ) against ωB97M-V": {"on_each_member's_sign": {"agree": 32, "disagree": 0}, "on_each_pair's_order": {"agree": 471, "disagree": 0, "too_close_to_tell": 25}, "mean_difference": -0.0662, "mean_absolute_difference_as_percent_of_the_mean_size": 0.6, "mean_absolute_difference_in_changes_between_members_as_percent_of_their_mean_size": 7.1}, "CCSD(T) against ωB97M-V": {"on_each_member's_sign": {"agree": 30, "disagree": 0}, "on_each_pair's_order": {"agree": 409, "disagree": 0, "too_close_to_tell": 26}, "mean_difference": 0.0947, "mean_absolute_difference_as_percent_of_the_mean_size": 0.9, "mean_absolute_difference_in_changes_between_members_as_percent_of_their_mean_size": 9.2}}}, {"quantity": "the threshold at 0 K of dissociative attachment, with the electron on what remains, in eV", "methods_and_checks": ["A threshold is the least energy that an electron has to bring for the parts at rest, with no barrier or resonance calculated, and a negative one means that the step gives out energy. Single points in PySCF, in a triple-zeta basis with diffuse functions (quadruple zeta for CCSD(T)), on ωB97X-D3(BJ) structures, with a shared spin–orbit shift and, unless the value is vertical, zero-point energy. A member may never have been made. Each ion has the lowest form that any start reached. Other isomers weren't searched for, and may lie lower. Thresholds of attachment aren't checked against measurements."], "members": [{"member": "e⁻ + GeH4 → GeH3⁻ + H (X = H)", "ωB97M-V": 1.92, "PBE0-D3(BJ)": 1.88, "r²SCAN-D4": 1.9, "B2GP-PLYP-D3(BJ)": 2.0, "CCSD(T)": 2.0}, {"member": "e⁻ + GeH3Me → GeH2Me⁻ + H (X = Me)", "ωB97M-V": 2.16, "PBE0-D3(BJ)": 2.14, "r²SCAN-D4": 2.14, "B2GP-PLYP-D3(BJ)": 2.21, "CCSD(T)": 2.22}, {"member": "e⁻ + GeH3Et → GeH2Et⁻ + H (X = Et)", "ωB97M-V": 2.09, "PBE0-D3(BJ)": 2.07, "r²SCAN-D4": 2.07, "B2GP-PLYP-D3(BJ)": 2.15, "CCSD(T)": 2.14}, {"member": "e⁻ + GeH3(iPr) → GeH2(iPr)⁻ + H (X = iPr, isopropyl)", "ωB97M-V": 2.04, "PBE0-D3(BJ)": 2.02, "r²SCAN-D4": 2.01, "B2GP-PLYP-D3(BJ)": 2.09, "CCSD(T)": 2.08}, {"member": "e⁻ + GeH3(iBu) → GeH2(iBu)⁻ + H (X = iBu, isobutyl)", "ωB97M-V": 2.03, "PBE0-D3(BJ)": 2.02, "r²SCAN-D4": 2.01, "B2GP-PLYP-D3(BJ)": 2.09, "CCSD(T)": 2.08}, {"member": "e⁻ + GeH3(tBu) → GeH2(tBu)⁻ + H (X = tBu, tert-butyl)", "ωB97M-V": 1.98, "PBE0-D3(BJ)": 1.96, "r²SCAN-D4": 1.94, "B2GP-PLYP-D3(BJ)": 2.02, "CCSD(T)": 2.02}, {"member": "e⁻ + GeH3(CF3) → GeH2(CF3)⁻ + H (X = CF3, trifluoromethyl)", "ωB97M-V": 1.13, "PBE0-D3(BJ)": 1.15, "r²SCAN-D4": 1.14, "B2GP-PLYP-D3(BJ)": 1.18, "CCSD(T)": 1.19}, {"member": "e⁻ + GeH3(vinyl) → GeH2(vinyl)⁻ + H (X = vinyl, vinyl)", "ωB97M-V": 1.91, "PBE0-D3(BJ)": 1.86, "r²SCAN-D4": 1.84, "B2GP-PLYP-D3(BJ)": 1.95, "CCSD(T)": 1.97}, {"member": "e⁻ + GeH3Ph → GeH2Ph⁻ + H (X = Ph)", "ωB97M-V": 1.74, "PBE0-D3(BJ)": 1.7, "r²SCAN-D4": 1.67, "B2GP-PLYP-D3(BJ)": 1.77, "CCSD(T)": 1.78}, {"member": "e⁻ + GeH3(SiH3) → GeH2(SiH3)⁻ + H (X = SiH3, silyl)", "ωB97M-V": 1.44, "PBE0-D3(BJ)": 1.4, "r²SCAN-D4": 1.4, "B2GP-PLYP-D3(BJ)": 1.51, "CCSD(T)": 1.5}, {"member": "e⁻ + GeH3(SiMe3) → GeH2(SiMe3)⁻ + H (X = SiMe3, trimethylsilyl)", "ωB97M-V": 1.71, "PBE0-D3(BJ)": 1.69, "r²SCAN-D4": 1.69, "B2GP-PLYP-D3(BJ)": 1.75, "CCSD(T)": 1.72}, {"member": "e⁻ + Ge2H6 → GeH2(GeH3)⁻ + H (X = GeH3, germyl)", "ωB97M-V": 1.36, "PBE0-D3(BJ)": 1.33, "r²SCAN-D4": 1.33, "B2GP-PLYP-D3(BJ)": 1.43, "CCSD(T)": 1.43}, {"member": "e⁻ + GeH3F → GeH2F⁻ + H (X = F)", "ωB97M-V": 1.48, "PBE0-D3(BJ)": 1.47, "r²SCAN-D4": 1.49, "B2GP-PLYP-D3(BJ)": 1.56, "CCSD(T)": 1.6}, {"member": "e⁻ + GeH3Cl → GeH2Cl⁻ + H (X = Cl)", "ωB97M-V": 1.14, "PBE0-D3(BJ)": 1.14, "r²SCAN-D4": 1.15, "B2GP-PLYP-D3(BJ)": 1.21, "CCSD(T)": 1.24}, {"member": "e⁻ + GeH3Br → GeH2Br⁻ + H (X = Br)", "ωB97M-V": 1.02, "PBE0-D3(BJ)": 1.01, "r²SCAN-D4": 1.03, "B2GP-PLYP-D3(BJ)": 1.08, "CCSD(T)": 1.1}, {"member": "e⁻ + GeH3I → GeH2I⁻ + H (X = I)", "ωB97M-V": 0.85, "PBE0-D3(BJ)": 0.85, "r²SCAN-D4": 0.86, "B2GP-PLYP-D3(BJ)": 0.92, "CCSD(T)": 0.94}, {"member": "e⁻ + GeH3(NCO) → GeH2(NCO)⁻ + H (X = NCO, isocyanato)", "ωB97M-V": 1.07, "PBE0-D3(BJ)": 1.06, "r²SCAN-D4": 1.09, "B2GP-PLYP-D3(BJ)": 1.12, "CCSD(T)": 1.13}, {"member": "e⁻ + GeH3(NH2) → GeH2(NH2)⁻ + H (X = NH2, amido)", "ωB97M-V": 2.0, "PBE0-D3(BJ)": 1.98, "r²SCAN-D4": 1.98, "B2GP-PLYP-D3(BJ)": 2.06, "CCSD(T)": 2.07}, {"member": "e⁻ + GeH3(NHMe) → GeH2(NHMe)⁻ + H (X = NHMe, methylamido)", "ωB97M-V": 1.89, "PBE0-D3(BJ)": 1.87, "r²SCAN-D4": 1.86, "B2GP-PLYP-D3(BJ)": 1.95, "CCSD(T)": 1.96}, {"member": "e⁻ + GeH3(NHtBu) → GeH2(NHtBu)⁻ + H (X = NHtBu, tert-butylamido)", "ωB97M-V": 1.85, "PBE0-D3(BJ)": 1.84, "r²SCAN-D4": 1.83, "B2GP-PLYP-D3(BJ)": 1.92, "CCSD(T)": 1.91}, {"member": "e⁻ + GeH3(NMe2) → GeH2(NMe2)⁻ + H (X = NMe2, dimethylamido)", "ωB97M-V": 1.78, "PBE0-D3(BJ)": 1.77, "r²SCAN-D4": 1.75, "B2GP-PLYP-D3(BJ)": 1.84, "CCSD(T)": 1.85}, {"member": "e⁻ + GeH3(NEtMe) → GeH2(NEtMe)⁻ + H (X = NEtMe, ethylmethylamido)", "ωB97M-V": 1.77, "PBE0-D3(BJ)": 1.75, "r²SCAN-D4": 1.73, "B2GP-PLYP-D3(BJ)": 1.83, "CCSD(T)": 1.83}, {"member": "e⁻ + GeH3(NEt2) → GeH2(NEt2)⁻ + H (X = NEt2, diethylamido)", "ωB97M-V": 1.77, "PBE0-D3(BJ)": 1.76, "r²SCAN-D4": 1.74, "B2GP-PLYP-D3(BJ)": 1.83, "CCSD(T)": 1.83}, {"member": "e⁻ + GeH3(NiPr2) → GeH2(NiPr2)⁻ + H (X = NiPr2, diisopropylamido)", "ωB97M-V": 1.78, "PBE0-D3(BJ)": 1.77, "r²SCAN-D4": 1.75, "B2GP-PLYP-D3(BJ)": 1.85}, {"member": "e⁻ + GeH3(hmds) → GeH2(hmds)⁻ + H (X = hmds, bis(trimethylsilyl)amido)", "ωB97M-V": 1.46, "PBE0-D3(BJ)": 1.47, "r²SCAN-D4": 1.45, "B2GP-PLYP-D3(BJ)": 1.52}, {"member": "e⁻ + GeH3(OH) → GeH2(OH)⁻ + H (X = OH, hydroxo)", "ωB97M-V": 1.76, "PBE0-D3(BJ)": 1.75, "r²SCAN-D4": 1.77, "B2GP-PLYP-D3(BJ)": 1.84, "CCSD(T)": 1.86}, {"member": "e⁻ + GeH3(OMe) → GeH2(OMe)⁻ + H (X = OMe, methoxo)", "ωB97M-V": 1.62, "PBE0-D3(BJ)": 1.61, "r²SCAN-D4": 1.61, "B2GP-PLYP-D3(BJ)": 1.71, "CCSD(T)": 1.72}, {"member": "e⁻ + GeH3(OiPr) → GeH2(OiPr)⁻ + H (X = OiPr, isopropoxo)", "ωB97M-V": 1.59, "PBE0-D3(BJ)": 1.58, "r²SCAN-D4": 1.59, "B2GP-PLYP-D3(BJ)": 1.67, "CCSD(T)": 1.68}, {"member": "e⁻ + GeH3(OtBu) → GeH2(OtBu)⁻ + H (X = OtBu, tert-butoxo)", "ωB97M-V": 1.64, "PBE0-D3(BJ)": 1.63, "r²SCAN-D4": 1.64, "B2GP-PLYP-D3(BJ)": 1.73, "CCSD(T)": 1.73}, {"member": "e⁻ + GeH3(OSiMe3) → GeH2(OSiMe3)⁻ + H (X = OSiMe3, trimethylsiloxo)", "ωB97M-V": 1.49, "PBE0-D3(BJ)": 1.5, "r²SCAN-D4": 1.5, "B2GP-PLYP-D3(BJ)": 1.58, "CCSD(T)": 1.57}, {"member": "e⁻ + GeH3(SH) → GeH2(SH)⁻ + H (X = SH, sulfanyl)", "ωB97M-V": 1.34, "PBE0-D3(BJ)": 1.31, "r²SCAN-D4": 1.32, "B2GP-PLYP-D3(BJ)": 1.39, "CCSD(T)": 1.41}, {"member": "e⁻ + GeH3(SMe) → GeH2(SMe)⁻ + H (X = SMe, methanethiolato)", "ωB97M-V": 1.39, "PBE0-D3(BJ)": 1.38, "r²SCAN-D4": 1.38, "B2GP-PLYP-D3(BJ)": 1.44, "CCSD(T)": 1.46}], "agreement": {"margin": 0.05, "all methods": {"on_each_member's_sign": {"agree": 32, "disagree": 0}, "on_each_pair's_order": {"agree": 441, "disagree": 0, "too_close_to_tell": 55}}, "PBE0-D3(BJ) against ωB97M-V": {"on_each_member's_sign": {"agree": 32, "disagree": 0}, "on_each_pair's_order": {"agree": 451, "disagree": 0, "too_close_to_tell": 45}, "mean_difference": -0.015, "mean_absolute_difference_as_percent_of_the_mean_size": 1.1, "mean_absolute_difference_in_changes_between_members_as_percent_of_their_mean_size": 4.2}, "r²SCAN-D4 against ωB97M-V": {"on_each_member's_sign": {"agree": 32, "disagree": 0}, "on_each_pair's_order": {"agree": 447, "disagree": 0, "too_close_to_tell": 49}, "mean_difference": -0.0169, "mean_absolute_difference_as_percent_of_the_mean_size": 1.4, "mean_absolute_difference_in_changes_between_members_as_percent_of_their_mean_size": 6.4}, "B2GP-PLYP-D3(BJ) against ωB97M-V": {"on_each_member's_sign": {"agree": 32, "disagree": 0}, "on_each_pair's_order": {"agree": 449, "disagree": 0, "too_close_to_tell": 47}, "mean_difference": 0.0625, "mean_absolute_difference_as_percent_of_the_mean_size": 3.8, "mean_absolute_difference_in_changes_between_members_as_percent_of_their_mean_size": 4.5}, "CCSD(T) against ωB97M-V": {"on_each_member's_sign": {"agree": 30, "disagree": 0}, "on_each_pair's_order": {"agree": 394, "disagree": 0, "too_close_to_tell": 41}, "mean_difference": 0.0687, "mean_absolute_difference_as_percent_of_the_mean_size": 4.2, "mean_absolute_difference_in_changes_between_members_as_percent_of_their_mean_size": 6.2}}}]}